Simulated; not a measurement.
{"material": "I4/mmm TaNi₂(001) on P4/mbm Nb₃B₂(100)", "family": "joints between two conductors", "design": {"substrate": "Nb3B2", "film": "TaNi2", "fit": 1}, "method": "One abrupt interface between two stoichiometric slabs in vacuum, at 0 K, with the film strained to the substrate. Indices are on the axes of each space group's standard setting. Each crystal was relaxed beforehand in r²SCAN+rVV10 in VASP. The learned potential PET-MAD ranked its faces and endings, and with D3 chose the arrangement, and but for magnetic metals and some other magnets set the film's thinning and inner displacements and each slab's far face, which DFT holds as they are. r²SCAN+rVV10 in our DFT code (PAW, 480 eV, dipole correction) relaxed up to 6 Å on each side of the interface, and the same atoms of each slab alone, for up to three pairs of endings. The values are those of the pair with the highest work of separation less the cost of its two cuts, which is the potential's less what the bare slabs gain in DFT.", "check_against_measurements": {"summary": "The works were compared with published values for 30 pairs. The 6 pairs of solid elements, whose values rest on estimated surface energies, were 0.27 J/m² off (root mean square), but the 24 of a metal on a carbide, nitride or boride, mostly measured as liquid drops and then raised by 28% (the median by which the solid metals' calculated surface energies exceed their liquids' measured surface tensions), were 1.3 J/m² too high on average, and their differences hardly beat predicting none (1.15 against 1.26 J/m²). The work functions of 41 faces, nearly all of elements, were 0.31 eV off, and 0.11 eV too low on average. Works between other compounds, and the distance, are unchecked. About a fifth of the library was added after this comparison: most of its magnets, ordered alloys and semimetals, every crystal of over 24 atoms, and those with Pr, Nd or a noble gas.", "properties": {"work of separation": {"bar": "missed, with an error in a change of 1.18 J/m², against a bar of 0.45 and 1.44 for predicting no change", "least_change_taken_as_resolved": "1.45 J/m²"}, "contact potential": {"bar": "missed, with an error in a change of 0.41 eV, against a bar of 0.30 and 0.82 for predicting no change", "least_change_taken_as_resolved": "0.45 eV"}}}, "warnings": ["Nothing tests how far the two crystals would react in time, or whether this interface could be grown. Other faces, endings or oxygen contents can give very different values."], "substrate": {"formula": "Nb3B2", "space_group": "P4/mbm", "lattice_lengths_A": [6.195, 6.195, 3.289], "face": "(100)", "cells_in_the_ending": 1, "outer_planes_before_relaxing": "B, Nb at 0.5 Å, Nb at 1.3 Å, B at 1.8 Å", "on_the_relaxed_bare_face": "each element's outermost atom lies at a depth of 0.0 Å for B and 0.2 Å for Nb", "bare_work_function_eV": 4.53}, "film": {"formula": "TaNi2", "space_group": "I4/mmm", "lattice_lengths_A": [3.135, 3.135, 7.807], "face": "(001)", "cells_in_the_ending": 1, "outer_planes_before_relaxing": "Ni, Ta at 1.3 Å, Ni at 2.6 Å", "on_the_relaxed_bare_face": "each element's outermost atom lies at a depth of 0.0 Å for Ni and 1.2 Å for Ta", "note": "The lattice lengths are the unstrained crystal's, and the bare levels the strained film's.", "bare_work_function_eV": 5.18}, "fit": "2 cells of TaNi₂(001) on 1 of Nb₃B₂(100), with [010] along [001], in 20.4 Å² and 38 atoms; the film is strained by +4.9% and −1.2% in the plane and −1.1% along its normal", "values": {"work_of_separation_J_per_m2": 5.35, "shortest_distance_across_A": 2.07, "contact_potential_eV": 0.65}, "standard_errors": {}, "definitions": {"work_of_separation_J_per_m2": "The energy to part the interface into two relaxed slabs, with the film still strained.", "shortest_distance_across_A": "The shortest distance between an atom of the substrate and one of the film.", "contact_potential_eV": "The film's work function less the substrate's, on the bare faces that join."}, "search": ["the learned potential PET-MAD, with D3's dispersion, relaxed 30 placings of 3 pairs of endings, and has a work of separation of 5.74 J/m² for this one", "Nb₃B₂ ends, before relaxing and in one cell of its face, in B, Nb at 0.5 Å, Nb at 1.3 Å, B at 1.8 Å", "TaNi₂ ends, before relaxing and in one cell of its face, in Ni, Ta at 1.3 Å, Ni at 2.6 Å"], "other_endings": ["in the same DFT with Nb₃B₂ ending in Nb, B at 0.5 Å, Nb at 1.1 Å, B at 1.8 Å, which ranks 0.38 J/m² behind: contact potential +1.22 eV and work of separation 4.62 J/m², with a bare work function of 3.96 eV for Nb₃B₂ and Ni–B nearest across (its joined cell's furthest atom, of Nb, moved 0.26 Å)", "in the same DFT with Nb₃B₂ ending in Nb, B at 0.7 Å, Nb at 1.1 Å, Nb at 2.0 Å, which ranks 0.43 J/m² behind: contact potential +1.72 eV and work of separation 4.90 J/m², with a bare work function of 3.46 eV for Nb₃B₂ and Ni–B nearest across (its joined cell's furthest atom, of Ta, moved 0.45 Å)"], "bonding": "shortest distance across 2.07 Å (Ni–B, the film's atom first); contacts within 1.17 times their covalent radii and 0.7 Å of both atoms' shortest: Ni–B 9.8 per nm² at 2.07–2.27 Å, Ni–Nb 29.4 per nm² at 2.48–2.91 Å, Ta–B 9.8 per nm² at 2.54 Å, Ta–Nb 4.9 per nm² at 3.15 Å", "structure": {"cell_A": [[3.289, 0.0, 0.0], [0.0, 6.195, 0.0], [0.0, 0.0, 35.84]], "symbols": "Nb B Nb Nb B Nb B Nb Nb B Nb B Nb Nb B Nb B Nb Nb B Ni Ta Ni Ni Ta Ni Ni Ta Ni Ni Ta Ni Ni Ta Ni Ni Ta Ni", "substrate_atoms": 20, "positions_from_the_learned_potential_A": [[3.29, 0.14, 6.5], [3.29, 2.31, 7.32], [1.65, 4.16, 7.58], [1.64, 1.04, 8.46], [3.29, 5.5, 8.84], [3.29, 3.11, 9.53], [3.29, 0.64, 10.22], [1.64, 5.09, 10.64], [1.64, 1.99, 11.54], [0.0, 3.75, 11.97], [0.0, 0.0, 12.63], [3.29, 2.45, 13.27], [1.64, 4.21, 13.73], [1.64, 1.1, 14.58], [3.29, 5.54, 15.09], [0.0, 3.12, 15.72], [3.29, 0.67, 16.31], [1.65, 5.13, 16.85], [1.65, 1.98, 17.6], [0.0, 3.85, 18.12], [3.29, 2.53, 29.34], [1.64, 4.07, 28.14], [0.0, 2.53, 26.82], [1.65, 4.08, 25.56], [0.01, 2.53, 24.27], [1.65, 0.95, 23.03], [0.01, 2.67, 21.76], [1.65, 4.08, 20.08], [0.0, 2.26, 19.42], [3.29, 5.62, 29.34], [1.64, 0.98, 28.14], [0.0, 5.63, 26.82], [1.65, 0.98, 25.56], [0.01, 5.63, 24.27], [1.65, 4.14, 22.98], [0.0, 5.46, 21.58], [1.65, 0.92, 20.58], [0.0, 5.94, 18.88]], "relaxed_positions_A": [[3.29, 0.14, 6.5], [3.29, 2.31, 7.32], [1.65, 4.16, 7.58], [1.64, 1.04, 8.46], [3.29, 5.5, 8.84], [3.29, 3.11, 9.53], [3.29, 0.64, 10.22], [1.64, 5.09, 10.64], [1.64, 1.99, 11.54], [0.0, 3.75, 11.97], [0.0, 0.0, 12.63], [3.29, 2.45, 13.28], [1.64, 4.21, 13.75], [1.64, 1.11, 14.61], [3.29, 5.54, 15.1], [0.0, 3.12, 15.72], [3.29, 0.66, 16.37], [1.64, 5.13, 16.85], [1.64, 1.98, 17.62], [0.0, 3.89, 18.14], [3.28, 2.59, 29.33], [1.64, 4.14, 28.14], [-0.0, 2.59, 26.81], [1.64, 4.14, 25.56], [0.0, 2.59, 24.27], [1.65, 1.02, 23.03], [0.0, 2.75, 21.75], [1.65, 4.13, 20.06], [0.0, 2.29, 19.45], [3.28, 5.69, 29.33], [1.64, 1.04, 28.14], [-0.0, 5.69, 26.81], [1.64, 1.04, 25.56], [0.0, 5.69, 24.27], [1.65, 4.18, 22.99], [0.0, 5.52, 21.6], [1.65, 0.96, 20.6], [0.0, 6.07, 18.78]], "largest_force_eV_per_A": 0.02}, "run_times": ["structure search with the learned potential PET-MAD and D3 (38 atoms): 113 s on 16 vCPUs (AMD EPYC).", "r²SCAN+rVV10 relaxation of a slab in our DFT code, 7 runs (18 to 38 atoms): 30 to 127 s each on 16 vCPUs (Intel Xeon).", "r²SCAN+rVV10 single point of a slab in our DFT code, 7 runs (18 to 38 atoms): 17 to 257 s each on 16 vCPUs (AMD EPYC, Intel Xeon)."]}